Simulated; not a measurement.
{"formula": "TiCu4Zn3", "space_group": "P4/mmm", "property": "orbital make-up of the electronic states", "method": {"name": "r²SCAN, with Löwdin's projections of the states", "program": "our DFT code", "known_error": "In our tests on 61 crystals, our DFT code and VASP agreed within 0.05 eV on a centre and 1 point on a share nine times in ten, but another choice of orbitals often changes a share by 10 to 60% of itself, and typically moves a centre by 0.1 eV, or by 0.3 for an early metal's d and 0.7 for a metal's p."}, "notes": ["Our DFT code projects the states on free atoms' orbitals, made orthogonal by Löwdin's method, and our own script averages over energy, so counts and shares are approximate.", "A shell's centre is the mean energy of the middle 80% of its filled states, over all its element's atoms, and its marks are the means around their 10% and 90% points. Its count includes its share of the bonds, so a formally empty shell has one too.", "In our tests against measurement (in arXiv:1505.05245 and arXiv:2007.11150), r²SCAN put the d states of Zn and Cd 1.6 to 3.2 eV too high.", "Energies are from the Fermi level, and states are counted down to −12 eV, or −17 for Ti 3d and Zn 3d. A shell may have gaps between its marks, so its centre is a mean and needn't be a level. Weight in a distant band can pull a mark far out, and the centre too.", "Densities of states are of both spins, and are converged to about 5%, except beside narrow peaks and in dips. Those at the Fermi level are averaged over about 0.1 eV, so beside a steep edge they take in its tail.", "The rest of the states lies in shells that aren't named, such as most elements' outer s, or in no orbital, as between the atoms. Most metals' empty p shells aren't projected on, so their neighbours' counts and shares take in part of that weight."], "values": {"filled_shells": {"Ti 3d": {"electrons_per_atom": 3.2, "centre_eV": -1.9, "lower_mark_eV": -5.0, "upper_mark_eV": -0.2}, "Cu 3d": {"electrons_per_atom": 9.8, "centre_eV": -3.46, "lower_mark_eV": -4.5, "upper_mark_eV": -2.6}, "Zn 3d": {"electrons_per_atom": 10.0, "centre_eV": -7.56, "lower_mark_eV": -8.0, "upper_mark_eV": -7.0}}, "states_at_the_fermi_level_per_eV_per_atom": 0.39, "mean_states_per_eV_per_atom_in_ranges_from_the_fermi_level": {"−1.5 to 0 eV": 0.45, "−0.3 to 0 eV": 0.44, "0 to 0.3 eV": 0.38, "0 to 1.5 eV": 0.44}, "shares_at_the_fermi_level_percent": {"Ti 3d": 53, "Cu 3d": 13, "Zn 3d": 1, "the rest": 33}, "states_at_the_fermi_level_per_eV_per_atom_of_its_element": {"Ti 3d": 1.64, "Cu 3d": 0.1, "Zn 3d": 0.008}}, "structure": {"cell": {"a": 4.16, "c": 5.943}, "sites": [["Ti", "1a", 0, 0, 0], ["Cu", "4i", 0, 0.5, 0.255], ["Zn", "1b", 0, 0, 0.5], ["Zn", "1c", 0.5, 0.5, 0], ["Zn", "1d", 0.5, 0.5, 0.5]], "relaxed_in": "r²SCAN", "starting_structure": "a calculated one from the Alexandria database"}, "ground_state": {"method": "r²SCAN", "program": "our DFT code", "energy_above_hull_meV_per_atom": 52, "magnetic_order": "none"}, "notes_on_the_results": {"notes": ["Within 1.5 eV of the Fermi level the density of states, per eV and atom and averaged over about 0.1 eV, is highest (0.80) at +1.40 eV. Within 1.5 eV of the Fermi level it is lowest (0.27) at +1.00 eV."]}, "run_times": {"this_property": ["Our DFT code, r²SCAN single point with density of states (8 atoms, 486 k-points, 2,816-point k-mesh for the density of states): 48 s on 4 vCPUs (AMD EPYC)."]}}